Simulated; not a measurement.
{"material": "amorphous Sr₀.₈Y₀.₂O₁.₁ on GaN", "family": "amorphous insulators on GaN and silicon carbide", "design": {"channel": "GaN", "host": "Sr", "guest": "Y", "share": 0.2, "nitrogen": 0}, "what": "one periodic stack of amorphous Sr₀.₈Y₀.₂O₁.₁ and GaN(0001), with two interfaces", "formula": "Ga120Sr40Y10H18N120O64", "method": "Quenched from the melt with the learned potential PET-MAD, and partly relaxed in r²SCAN with the channel's inner planes held. The barriers use this stack's line-up, HSE06 edges for the channel, and dielectric-dependent PBE0 edges for the vibrating glass. The channel is two mirrored halves, whose backs are capped with hydrogen and face each other across a gap.", "check_against_measurements": {"summary": "Barriers for holes were compared with 18 photoemission values from three groups, mostly of simple oxides on GaN. A change of insulator within one group's values was 0.63 eV off, against 1.03 eV for predicting no change, but among the metal oxides alone it was hardly better than predicting no change. Barriers for electrons failed the same check (1.6 eV off, no better than no change), and oxynitrides, the interface's own dipole and the other properties are unchecked.", "properties": {"barrier for holes": {"bar": "missed, with an error in a change of 0.63 eV, where 0.5 was allowed and predicting no change gives 1.03", "least_change_taken_as_resolved": "0.65 eV"}}, "failed": {"barrier for electrons": "an error in a change of 1.63 eV, against a bar of 0.50 and 1.60 for predicting no change"}}, "known_limit": "Against 12 measured cases on GaN and SiC, ten of this method's conduction edges were within about 0.8 eV, as often high as low. MgO's was about 3 eV too low, and that of an oxide of Al and Ti 1.5 eV too high. So a change in the barrier for electrons between insulators was no better than predicting none.", "caveats": ["By our own rule, a cell is partly crystallised if its cations' strongest Bragg peak is over half a perfect crystal's. Glassy ones have 0.15 to 0.4 of it, and some lie between.", "The hybrid's gaps of these glasses can miss those of real films by about 2 eV either way. Silica's is 9.9 eV against a measured 8.9 (Afanas'ev and Stesmans, 2000), and MgO's barriers on GaN are 2.3 eV for holes and 0.1 for electrons, against a measured 1.2 and 2.8 (Supardan and colleagues, 2019)."], "quench_ps": 13.8, "partly_crystallised": false, "strongest_bragg_peak_of_the_cations": 0.303, "barriers_ev": {"electrons": 1.674, "holes": -0.379}, "r2scan_gap_at_one_k_point_ev": 0.863, "largest_force_left_ev_angstrom": 0.046, "structure_from_learned_potential": {"lattice_angstrom": [[9.567, 5.524, 0.0], [-9.567, 5.524, 0.0], [0.0, 0.0, 52.042]], "sites_fractional": [["Ga", 0.0061, 0.4961, 0.5433], ["Ga", 0.1587, 0.8258, 0.5411], ["Ga", 0.9869, 0.9897, 0.5384], ["Ga", 0.1736, 0.3217, 0.5394], ["Ga", 0.3271, 0.6652, 0.5411], ["Ga", 0.3342, 0.1611, 0.5393], ["Ga", 0.5028, 0.508, 0.5401], ["Ga", 0.6627, 0.84, 0.5408], ["Ga", 0.5024, 0.0006, 0.5305], ["Ga", 0.6651, 0.3402, 0.5419], ["Ga", 0.8333, 0.6625, 0.5277], ["Ga", 0.8399, 0.172, 0.5419], ["N", 0.1618, 0.6637, 0.5276], ["N", 0.3297, 0.9918, 0.5262], ["N", 0.1624, 0.1507, 0.5261], ["N", 0.3329, 0.5008, 0.5277], ["N", 0.4952, 0.8288, 0.5259], ["N", 0.4974, 0.3356, 0.5277], ["N", 0.6694, 0.6741, 0.5264], ["N", 0.8282, 0.0024, 0.5268], ["N", 0.6698, 0.1727, 0.5284], ["N", 0.8371, 0.4954, 0.527], ["N", 0.0002, 0.8317, 0.5253], ["N", 0.0069, 0.3322, 0.5279], ["Ga", 0.1657, 0.6658, 0.4902], ["Ga", 0.3303, 0.9989, 0.4885], ["Ga", 0.1662, 0.1652, 0.4891], ["Ga", 0.3325, 0.5, 0.49], ["Ga", 0.4988, 0.8299, 0.4884], ["Ga", 0.4995, 0.3338, 0.49], ["Ga", 0.6633, 0.6676, 0.4882], ["Ga", 0.8325, 0.0008, 0.4896], ["Ga", 0.6705, 0.1702, 0.4892], ["Ga", 0.8347, 0.4952, 0.4887], ["Ga", 0.0039, 0.837, 0.4878], ["Ga", 0.0017, 0.3336, 0.4903], ["N", 0.0, 0.5, 0.4769], ["N", 0.1667, 0.8333, 0.4769], ["N", 0.0, 0.0, 0.4769], ["N", 0.1667, 0.3333, 0.4769], ["N", 0.3333, 0.6667, 0.4769], ["N", 0.3333, 0.1667, 0.4769], ["N", 0.5, 0.5, 0.4769], ["N", 0.6667, 0.8333, 0.4769], ["N", 0.5, 0.0, 0.4769], ["N", 0.6667, 0.3333, 0.4769], ["N", 0.8333, 0.6667, 0.4769], ["N", 0.8333, 0.1667, 0.4769], ["Ga", 0.0, 0.5, 0.4393], ["Ga", 0.1667, 0.8333, 0.4393], ["Ga", 0.0, 0.0, 0.4393], ["Ga", 0.1667, 0.3333, 0.4393], ["Ga", 0.3333, 0.6667, 0.4393], ["Ga", 0.3333, 0.1667, 0.4393], ["Ga", 0.5, 0.5, 0.4393], ["Ga", 0.6667, 0.8333, 0.4393], ["Ga", 0.5, 0.0, 0.4393], ["Ga", 0.6667, 0.3333, 0.4393], ["Ga", 0.8333, 0.6667, 0.4393], ["Ga", 0.8333, 0.1667, 0.4393], ["N", 0.1667, 0.6667, 0.427], ["N", 0.3333, 1.0, 0.427], ["N", 0.1667, 0.1667, 0.427], ["N", 0.3333, 0.5, 0.427], ["N", 0.5, 0.8333, 0.427], ["N", 0.5, 0.3333, 0.427], ["N", 0.6667, 0.6667, 0.427], ["N", 0.8333, 1.0, 0.427], ["N", 0.6667, 0.1667, 0.427], ["N", 0.8333, 0.5, 0.427], ["N", 0.0, 0.8333, 0.427], ["N", 1.0, 0.3333, 0.427], ["Ga", 0.1667, 0.6667, 0.3894], ["Ga", 0.3333, 1.0, 0.3894], ["Ga", 0.1667, 0.1667, 0.3894], ["Ga", 0.3333, 0.5, 0.3894], ["Ga", 0.5, 0.8333, 0.3894], ["Ga", 0.5, 0.3333, 0.3894], ["Ga", 0.6667, 0.6667, 0.3894], ["Ga", 0.8333, 1.0, 0.3894], ["Ga", 0.6667, 0.1667, 0.3894], ["Ga", 0.8333, 0.5, 0.3894], ["Ga", 0.0, 0.8333, 0.3894], ["Ga", 1.0, 0.3333, 0.3894], ["N", 0.0, 0.5, 0.3771], ["N", 0.1667, 0.8333, 0.3771], ["N", 0.0, 0.0, 0.3771], ["N", 0.1667, 0.3333, 0.3771], ["N", 0.3333, 0.6667, 0.3771], ["N", 0.3333, 0.1667, 0.3771], ["N", 0.5, 0.5, 0.3771], ["N", 0.6667, 0.8333, 0.3771], ["N", 0.5, 0.0, 0.3771], ["N", 0.6667, 0.3333, 0.3771], ["N", 0.8333, 0.6667, 0.3771], ["N", 0.8333, 0.1667, 0.3771], ["Ga", 0.0, 0.5, 0.3395], ["Ga", 0.1667, 0.8333, 0.3395], ["Ga", 0.0, 0.0, 0.3395], ["Ga", 0.1667, 0.3333, 0.3395], ["Ga", 0.3333, 0.6667, 0.3395], ["Ga", 0.3333, 0.1667, 0.3395], ["Ga", 0.5, 0.5, 0.3395], ["Ga", 0.6667, 0.8333, 0.3395], ["Ga", 0.5, 0.0, 0.3395], ["Ga", 0.6667, 0.3333, 0.3395], ["Ga", 0.8333, 0.6667, 0.3395], ["Ga", 0.8333, 0.1667, 0.3395], ["N", 0.1667, 0.6667, 0.3272], ["N", 0.3333, 1.0, 0.3272], ["N", 0.1667, 0.1667, 0.3272], ["N", 0.3333, 0.5, 0.3272], ["N", 0.5, 0.8333, 0.3272], ["N", 0.5, 0.3333, 0.3272], ["N", 0.6667, 0.6667, 0.3272], ["N", 0.8333, 1.0, 0.3272], ["N", 0.6667, 0.1667, 0.3272], ["N", 0.8333, 0.5, 0.3272], ["N", 0.0, 0.8333, 0.3272], ["N", 1.0, 0.3333, 0.3272], ["H", 0.3333, 1.0, 0.3076], ["H", 0.1667, 0.1667, 0.3076], ["H", 0.3333, 0.5, 0.3076], ["H", 0.5, 0.8333, 0.3076], ["H", 0.6667, 0.6667, 0.3076], ["H", 0.6667, 0.1667, 0.3076], ["H", 0.8333, 0.5, 0.3076], ["H", 0.0, 0.8333, 0.3076], ["H", 1.0, 0.3333, 0.3076], ["Ga", 0.0036, 0.5117, 0.9974], ["Ga", 0.1686, 0.8372, 0.0073], ["Ga", 0.0109, 0.9998, 0.9981], ["Ga", 0.1579, 0.3278, 0.9985], ["Ga", 0.344, 0.6655, 0.9978], ["Ga", 0.3388, 0.1826, 0.9979], ["Ga", 0.4998, 0.4998, 0.0086], ["Ga", 0.6729, 0.8472, 0.998], ["Ga", 0.4873, 0.9925, 0.998], ["Ga", 0.6749, 0.333, 0.9974], ["Ga", 0.8229, 0.6612, 0.9975], ["Ga", 0.8343, 0.1675, 0.0096], ["N", 0.1766, 0.6708, 0.0116], ["N", 0.3322, 0.0108, 0.0127], ["N", 0.1687, 0.1693, 0.0122], ["N", 0.327, 0.493, 0.0128], ["N", 0.5017, 0.8353, 0.0118], ["N", 0.5114, 0.3368, 0.0129], ["N", 0.6649, 0.6747, 0.0123], ["N", 0.845, 0.0034, 0.013], ["N", 0.6601, 0.1595, 0.0119], ["N", 0.8347, 0.5023, 0.0114], ["N", 0.9934, 0.8253, 0.0122], ["N", 0.9989, 0.3427, 0.0126], ["Ga", 0.168, 0.6651, 0.05], ["Ga", 0.3352, 0.0035, 0.0504], ["Ga", 0.1671, 0.1669, 0.0493], ["Ga", 0.3302, 0.4991, 0.0505], ["Ga", 0.5003, 0.8335, 0.0491], ["Ga", 0.5013, 0.331, 0.0506], ["Ga", 0.6692, 0.6703, 0.0503], ["Ga", 0.835, 0.9974, 0.0507], ["Ga", 0.6626, 0.1658, 0.0503], ["Ga", 0.8335, 0.5003, 0.0488], ["Ga", 0.9971, 0.8323, 0.0502], ["Ga", 0.003, 0.3376, 0.0505], ["N", 0.0, 0.5, 0.0622], ["N", 0.1667, 0.8333, 0.0622], ["N", 0.0, 0.0, 0.0622], ["N", 0.1667, 0.3333, 0.0622], ["N", 0.3333, 0.6667, 0.0622], ["N", 0.3333, 0.1667, 0.0622], ["N", 0.5, 0.5, 0.0622], ["N", 0.6667, 0.8333, 0.0622], ["N", 0.5, 0.0, 0.0622], ["N", 0.6667, 0.3333, 0.0622], ["N", 0.8333, 0.6667, 0.0622], ["N", 0.8333, 0.1667, 0.0622], ["Ga", 0.0, 0.5, 0.0998], ["Ga", 0.1667, 0.8333, 0.0998], ["Ga", 0.0, 0.0, 0.0998], ["Ga", 0.1667, 0.3333, 0.0998], ["Ga", 0.3333, 0.6667, 0.0998], ["Ga", 0.3333, 0.1667, 0.0998], ["Ga", 0.5, 0.5, 0.0998], ["Ga", 0.6667, 0.8333, 0.0998], ["Ga", 0.5, 0.0, 0.0998], ["Ga", 0.6667, 0.3333, 0.0998], ["Ga", 0.8333, 0.6667, 0.0998], ["Ga", 0.8333, 0.1667, 0.0998], ["N", 0.1667, 0.6667, 0.1121], ["N", 0.3333, 1.0, 0.1121], ["N", 0.1667, 0.1667, 0.1121], ["N", 0.3333, 0.5, 0.1121], ["N", 0.5, 0.8333, 0.1121], ["N", 0.5, 0.3333, 0.1121], ["N", 0.6667, 0.6667, 0.1121], ["N", 0.8333, 1.0, 0.1121], ["N", 0.6667, 0.1667, 0.1121], ["N", 0.8333, 0.5, 0.1121], ["N", 0.0, 0.8333, 0.1121], ["N", 1.0, 0.3333, 0.1121], ["Ga", 0.1667, 0.6667, 0.1497], ["Ga", 0.3333, 1.0, 0.1497], ["Ga", 0.1667, 0.1667, 0.1497], ["Ga", 0.3333, 0.5, 0.1497], ["Ga", 0.5, 0.8333, 0.1497], ["Ga", 0.5, 0.3333, 0.1497], ["Ga", 0.6667, 0.6667, 0.1497], ["Ga", 0.8333, 1.0, 0.1497], ["Ga", 0.6667, 0.1667, 0.1497], ["Ga", 0.8333, 0.5, 0.1497], ["Ga", 0.0, 0.8333, 0.1497], ["Ga", 1.0, 0.3333, 0.1497], ["N", 0.0, 0.5, 0.162], ["N", 0.1667, 0.8333, 0.162], ["N", 0.0, 0.0, 0.162], ["N", 0.1667, 0.3333, 0.162], ["N", 0.3333, 0.6667, 0.162], ["N", 0.3333, 0.1667, 0.162], ["N", 0.5, 0.5, 0.162], ["N", 0.6667, 0.8333, 0.162], ["N", 0.5, 0.0, 0.162], ["N", 0.6667, 0.3333, 0.162], ["N", 0.8333, 0.6667, 0.162], ["N", 0.8333, 0.1667, 0.162], ["Ga", 0.0, 0.5, 0.1996], ["Ga", 0.1667, 0.8333, 0.1996], ["Ga", 0.0, 0.0, 0.1996], ["Ga", 0.1667, 0.3333, 0.1996], ["Ga", 0.3333, 0.6667, 0.1996], ["Ga", 0.3333, 0.1667, 0.1996], ["Ga", 0.5, 0.5, 0.1996], ["Ga", 0.6667, 0.8333, 0.1996], ["Ga", 0.5, 0.0, 0.1996], ["Ga", 0.6667, 0.3333, 0.1996], ["Ga", 0.8333, 0.6667, 0.1996], ["Ga", 0.8333, 0.1667, 0.1996], ["N", 0.1667, 0.6667, 0.2119], ["N", 0.3333, 1.0, 0.2119], ["N", 0.1667, 0.1667, 0.2119], ["N", 0.3333, 0.5, 0.2119], ["N", 0.5, 0.8333, 0.2119], ["N", 0.5, 0.3333, 0.2119], ["N", 0.6667, 0.6667, 0.2119], ["N", 0.8333, 1.0, 0.2119], ["N", 0.6667, 0.1667, 0.2119], ["N", 0.8333, 0.5, 0.2119], ["N", 0.0, 0.8333, 0.2119], ["N", 1.0, 0.3333, 0.2119], ["H", 0.3333, 1.0, 0.2315], ["H", 0.1667, 0.1667, 0.2315], ["H", 0.3333, 0.5, 0.2315], ["H", 0.5, 0.8333, 0.2315], ["H", 0.6667, 0.6667, 0.2315], ["H", 0.6667, 0.1667, 0.2315], ["H", 0.8333, 0.5, 0.2315], ["H", 0.0, 0.8333, 0.2315], ["H", 1.0, 0.3333, 0.2315], ["O", 0.6375, 0.8654, 0.5747], ["O", 0.8107, 0.6234, 0.6777], ["O", 0.8578, 0.1856, 0.5769], ["O", 0.542, 0.5599, 0.5739], ["O", 0.2953, 0.1363, 0.8584], ["O", 0.3012, 0.3967, 0.9162], ["Sr", 0.0975, 0.6532, 0.6154], ["Sr", 0.1859, 0.2723, 0.8746], ["O", 0.5583, 0.6571, 0.672], ["Sr", 0.4085, 0.0965, 0.7693], ["O", 0.8392, 0.9375, 0.6799], ["O", 0.9728, 0.1069, 0.9191], ["Sr", 0.9233, 0.2277, 0.8233], ["O", 0.3244, 0.2272, 0.7419], ["O", 0.7101, 0.9123, 0.9653], ["O", 0.8338, 0.2824, 0.7861], ["O", 0.8833, 0.9721, 0.8536], ["Sr", 0.1654, 0.8262, 0.9413], ["O", 0.1334, 0.2437, 0.8131], ["Sr", 0.1388, 0.7745, 0.7972], ["Sr", 0.8707, 0.5424, 0.7181], ["O", 0.6354, 0.4917, 0.7213], ["O", 0.3314, 0.4618, 0.6185], ["Sr", 0.8393, 0.5177, 0.9361], ["Sr", 0.4965, 0.1553, 0.937], ["Sr", 0.5011, 0.4858, 0.7571], ["O", 0.3779, 0.6345, 0.9647], ["Sr", 0.9455, 0.2191, 0.6592], ["O", 0.3271, 0.6923, 0.5757], ["O", 0.7603, 0.4964, 0.8458], ["Sr", 0.7657, 0.4503, 0.7987], ["O", 0.6991, 0.3118, 0.9634], ["O", 0.9409, 0.9392, 0.5731], ["Y", 0.6521, 0.8795, 0.6562], ["O", 0.1403, 0.9939, 0.7856], ["Y", 0.1692, 0.2012, 0.7722], ["O", 0.2096, 0.2794, 0.572], ["O", 0.3549, 0.1254, 0.5733], ["O", 0.7355, 0.0759, 0.6324], ["Sr", 0.4577, 0.3449, 0.5954], ["Sr", 0.9975, 0.5435, 0.8558], ["Sr", 0.2789, 0.2453, 0.6505], ["O", 0.0482, 0.1437, 0.6186], ["Y", 0.1765, 0.1734, 0.9387], ["O", 0.4182, 0.9575, 0.9652], ["Sr", 0.5124, 0.8487, 0.9356], ["O", 0.0956, 0.5377, 0.8151], ["Sr", 0.9083, 0.8433, 0.7598], ["O", 0.6581, 0.7616, 0.7422], ["O", 0.0536, 0.98, 0.9651], ["O", 0.6595, 0.0881, 0.918], ["O", 0.553, 0.1018, 0.7341], ["O", 0.9531, 0.3825, 0.7269], ["Sr", 0.7962, 0.1676, 0.7457], ["Sr", 0.4944, 0.345, 0.8408], ["O", 0.1393, 0.8342, 0.5759], ["Sr", 0.2824, 0.4898, 0.8132], ["Sr", 0.7995, 0.3383, 0.6075], ["O", 0.3039, 0.8406, 0.7616], ["Sr", 0.7978, 0.6802, 0.5857], ["O", 0.1861, 0.7526, 0.665], ["Y", 0.1195, 0.3618, 0.6003], ["O", 0.2861, 0.7298, 0.9102], ["O", 0.0703, 0.795, 0.8462], ["O", 0.9608, 0.728, 0.9097], ["O", 0.6752, 0.3842, 0.5755], ["Sr", 0.4175, 0.6203, 0.8871], ["Y", 0.8152, 0.0067, 0.6], ["Sr", 0.8435, 0.7342, 0.8664], ["O", 0.2694, 0.055, 0.6861], ["Sr", 0.0738, 0.0664, 0.7078], ["O", 0.2303, 0.9897, 0.6244], ["O", 0.2814, 0.6492, 0.7104], ["O", 0.0164, 0.4842, 0.5781], ["Sr", 0.8351, 0.1562, 0.9495], ["O", 0.0185, 0.4126, 0.6309], ["O", 0.372, 0.2578, 0.9654], ["Sr", 0.1801, 0.4112, 0.72], ["O", 0.9858, 0.3202, 0.8673], ["O", 0.5147, 0.3518, 0.7939], ["Y", 0.3313, 0.6754, 0.6702], ["O", 0.7682, 0.6374, 0.9639], ["O", 0.6128, 0.7037, 0.9142], ["Sr", 0.2315, 0.9228, 0.881], ["O", 0.2581, 0.0472, 0.9208], ["Sr", 0.4836, 0.2431, 0.7091], ["Sr", 0.1784, 0.505, 0.9367], ["Y", 0.6707, 0.5638, 0.6469], ["O", 0.0278, 0.5586, 0.9631], ["O", 0.4225, 0.7987, 0.6293], ["Y", 0.7172, 0.7146, 0.7041], ["O", 0.4953, 0.882, 0.6826], ["Sr", 0.3805, 0.9255, 0.5914], ["O", 0.861, 0.6105, 0.6225], ["O", 0.9306, 0.6329, 0.7704], ["Y", 0.4756, 0.6746, 0.6015], ["O", 0.9748, 0.8098, 0.7172], ["O", 0.5312, 0.3386, 0.6413], ["Sr", 0.3948, 0.9943, 0.6558], ["O", 0.383, 0.4753, 0.8528], ["O", 0.9859, 0.1028, 0.7488], ["O", 0.2553, 0.4383, 0.7666], ["O", 0.1015, 0.2964, 0.9651], ["Sr", 0.8233, 0.095, 0.8847], ["Sr", 0.4851, 0.839, 0.7327], ["Sr", 0.0516, 0.4884, 0.7688], ["O", 0.1512, 0.2786, 0.6827], ["Sr", 0.8482, 0.8466, 0.9342], ["O", 0.6958, 0.7657, 0.6215], ["Sr", 0.2122, 0.8374, 0.715], ["Sr", 0.0956, 0.0199, 0.8305], ["Y", 0.1467, 0.0431, 0.592], ["Sr", 0.0148, 0.8272, 0.6607], ["Sr", 0.5023, 0.5216, 0.9462]]}, "structure_after_r2scan": {"lattice_angstrom": [[9.567, 5.524, 0.0], [-9.567, 5.524, 0.0], [0.0, 0.0, 52.042]], "sites_fractional": [["Ga", 0.0064, 0.4959, 0.5435], ["Ga", 0.1588, 0.8258, 0.5414], ["Ga", 0.9862, 0.9899, 0.5386], ["Ga", 0.1719, 0.3216, 0.5397], ["Ga", 0.3276, 0.6667, 0.541], ["Ga", 0.334, 0.1611, 0.5393], ["Ga", 0.5014, 0.5072, 0.5403], ["Ga", 0.6629, 0.8398, 0.5408], ["Ga", 0.5016, 0.9994, 0.5313], ["Ga", 0.6639, 0.3395, 0.542], ["Ga", 0.8338, 0.6628, 0.5288], ["Ga", 0.8381, 0.1713, 0.542], ["N", 0.1616, 0.6639, 0.5275], ["N", 0.3296, 0.9918, 0.5263], ["N", 0.1621, 0.1512, 0.5262], ["N", 0.332, 0.5006, 0.5277], ["N", 0.496, 0.8291, 0.5257], ["N", 0.497, 0.3358, 0.5275], ["N", 0.6692, 0.6733, 0.5265], ["N", 0.8279, 0.0025, 0.5267], ["N", 0.6686, 0.1721, 0.5282], ["N", 0.8369, 0.4956, 0.5271], ["N", 0.0001, 0.832, 0.5254], ["N", 0.0059, 0.3316, 0.5279], ["Ga", 0.1655, 0.6658, 0.4905], ["Ga", 0.3305, 0.9988, 0.4888], ["Ga", 0.1661, 0.1652, 0.4894], ["Ga", 0.3323, 0.5, 0.4903], ["Ga", 0.4989, 0.8302, 0.4886], ["Ga", 0.4995, 0.3339, 0.4902], ["Ga", 0.6636, 0.6676, 0.4887], ["Ga", 0.8325, 0.001, 0.4898], ["Ga", 0.67, 0.1699, 0.4896], ["Ga", 0.8347, 0.4955, 0.4891], ["Ga", 0.0036, 0.8367, 0.4882], ["Ga", 0.0015, 0.3335, 0.4906], ["N", 0.0, 0.5, 0.4769], ["N", 0.1667, 0.8333, 0.4769], ["N", 0.0, 0.0, 0.4769], ["N", 0.1667, 0.3333, 0.4769], ["N", 0.3333, 0.6667, 0.4769], ["N", 0.3333, 0.1667, 0.4769], ["N", 0.5, 0.5, 0.4769], ["N", 0.6667, 0.8333, 0.4769], ["N", 0.5, 0.0, 0.4769], ["N", 0.6667, 0.3333, 0.4769], ["N", 0.8333, 0.6667, 0.4769], ["N", 0.8333, 0.1667, 0.4769], ["Ga", 0.0, 0.5, 0.4393], ["Ga", 0.1667, 0.8333, 0.4393], ["Ga", 0.0, 0.0, 0.4393], ["Ga", 0.1667, 0.3333, 0.4393], ["Ga", 0.3333, 0.6667, 0.4393], ["Ga", 0.3333, 0.1667, 0.4393], ["Ga", 0.5, 0.5, 0.4393], ["Ga", 0.6667, 0.8333, 0.4393], ["Ga", 0.5, 0.0, 0.4393], ["Ga", 0.6667, 0.3333, 0.4393], ["Ga", 0.8333, 0.6667, 0.4393], ["Ga", 0.8333, 0.1667, 0.4393], ["N", 0.1667, 0.6667, 0.427], ["N", 0.3333, 1.0, 0.427], ["N", 0.1667, 0.1667, 0.427], ["N", 0.3333, 0.5, 0.427], ["N", 0.5, 0.8333, 0.427], ["N", 0.5, 0.3333, 0.427], ["N", 0.6667, 0.6667, 0.427], ["N", 0.8333, 1.0, 0.427], ["N", 0.6667, 0.1667, 0.427], ["N", 0.8333, 0.5, 0.427], ["N", 0.0, 0.8333, 0.427], ["N", 1.0, 0.3333, 0.427], ["Ga", 0.1667, 0.6667, 0.3894], ["Ga", 0.3333, 1.0, 0.3894], ["Ga", 0.1667, 0.1667, 0.3894], ["Ga", 0.3333, 0.5, 0.3894], ["Ga", 0.5, 0.8333, 0.3894], ["Ga", 0.5, 0.3333, 0.3894], ["Ga", 0.6667, 0.6667, 0.3894], ["Ga", 0.8333, 1.0, 0.3894], ["Ga", 0.6667, 0.1667, 0.3894], ["Ga", 0.8333, 0.5, 0.3894], ["Ga", 0.0, 0.8333, 0.3894], ["Ga", 1.0, 0.3333, 0.3894], ["N", 0.0, 0.5, 0.3771], ["N", 0.1667, 0.8333, 0.3771], ["N", 0.0, 0.0, 0.3771], ["N", 0.1667, 0.3333, 0.3771], ["N", 0.3333, 0.6667, 0.3771], ["N", 0.3333, 0.1667, 0.3771], ["N", 0.5, 0.5, 0.3771], ["N", 0.6667, 0.8333, 0.3771], ["N", 0.5, 0.0, 0.3771], ["N", 0.6667, 0.3333, 0.3771], ["N", 0.8333, 0.6667, 0.3771], ["N", 0.8333, 0.1667, 0.3771], ["Ga", 0.0, 0.5, 0.3395], ["Ga", 0.1667, 0.8333, 0.3395], ["Ga", 0.0, 0.0, 0.3395], ["Ga", 0.1667, 0.3333, 0.3395], ["Ga", 0.3333, 0.6667, 0.3395], ["Ga", 0.3333, 0.1667, 0.3395], ["Ga", 0.5, 0.5, 0.3395], ["Ga", 0.6667, 0.8333, 0.3395], ["Ga", 0.5, 0.0, 0.3395], ["Ga", 0.6667, 0.3333, 0.3395], ["Ga", 0.8333, 0.6667, 0.3395], ["Ga", 0.8333, 0.1667, 0.3395], ["N", 0.1667, 0.6667, 0.3272], ["N", 0.3333, 1.0, 0.3272], ["N", 0.1667, 0.1667, 0.3272], ["N", 0.3333, 0.5, 0.3272], ["N", 0.5, 0.8333, 0.3272], ["N", 0.5, 0.3333, 0.3272], ["N", 0.6667, 0.6667, 0.3272], ["N", 0.8333, 1.0, 0.3272], ["N", 0.6667, 0.1667, 0.3272], ["N", 0.8333, 0.5, 0.3272], ["N", 0.0, 0.8333, 0.3272], ["N", 1.0, 0.3333, 0.3272], ["H", 0.3333, 1.0, 0.3076], ["H", 0.1667, 0.1667, 0.3076], ["H", 0.3333, 0.5, 0.3076], ["H", 0.5, 0.8333, 0.3076], ["H", 0.6667, 0.6667, 0.3076], ["H", 0.6667, 0.1667, 0.3076], ["H", 0.8333, 0.5, 0.3076], ["H", 0.0, 0.8333, 0.3076], ["H", 1.0, 0.3333, 0.3076], ["Ga", 0.0022, 0.5113, 0.9974], ["Ga", 0.169, 0.8377, 0.0063], ["Ga", 0.0098, 0.9995, 0.9978], ["Ga", 0.1567, 0.3265, 0.9982], ["Ga", 0.3435, 0.665, 0.9977], ["Ga", 0.3374, 0.1822, 0.9976], ["Ga", 0.4991, 0.4999, 0.0075], ["Ga", 0.6719, 0.8467, 0.9978], ["Ga", 0.4866, 0.9918, 0.998], ["Ga", 0.6737, 0.3329, 0.9971], ["Ga", 0.8218, 0.6609, 0.9974], ["Ga", 0.8338, 0.1672, 0.0089], ["N", 0.1761, 0.6709, 0.0115], ["N", 0.3319, 0.0109, 0.0126], ["N", 0.1678, 0.1685, 0.0123], ["N", 0.3263, 0.4921, 0.0127], ["N", 0.5012, 0.8348, 0.0119], ["N", 0.5103, 0.3371, 0.0127], ["N", 0.6641, 0.6744, 0.0123], ["N", 0.8443, 0.0035, 0.0129], ["N", 0.6599, 0.1595, 0.0118], ["N", 0.8335, 0.5018, 0.0115], ["N", 0.9936, 0.8252, 0.0121], ["N", 0.9982, 0.3421, 0.0125], ["Ga", 0.1681, 0.6655, 0.0496], ["Ga", 0.3349, 0.0035, 0.0501], ["Ga", 0.167, 0.1668, 0.0491], ["Ga", 0.3303, 0.4989, 0.0502], ["Ga", 0.5002, 0.8335, 0.049], ["Ga", 0.5013, 0.3314, 0.0501], ["Ga", 0.6687, 0.6699, 0.05], ["Ga", 0.835, 0.9977, 0.0504], ["Ga", 0.6626, 0.1657, 0.0499], ["Ga", 0.8333, 0.5003, 0.0487], ["Ga", 0.9972, 0.832, 0.0498], ["Ga", 0.0028, 0.3375, 0.0502], ["N", 0.0, 0.5, 0.0622], ["N", 0.1667, 0.8333, 0.0622], ["N", 0.0, 0.0, 0.0622], ["N", 0.1667, 0.3333, 0.0622], ["N", 0.3333, 0.6667, 0.0622], ["N", 0.3333, 0.1667, 0.0622], ["N", 0.5, 0.5, 0.0622], ["N", 0.6667, 0.8333, 0.0622], ["N", 0.5, 0.0, 0.0622], ["N", 0.6667, 0.3333, 0.0622], ["N", 0.8333, 0.6667, 0.0622], ["N", 0.8333, 0.1667, 0.0622], ["Ga", 0.0, 0.5, 0.0998], ["Ga", 0.1667, 0.8333, 0.0998], ["Ga", 0.0, 0.0, 0.0998], ["Ga", 0.1667, 0.3333, 0.0998], ["Ga", 0.3333, 0.6667, 0.0998], ["Ga", 0.3333, 0.1667, 0.0998], ["Ga", 0.5, 0.5, 0.0998], ["Ga", 0.6667, 0.8333, 0.0998], ["Ga", 0.5, 0.0, 0.0998], ["Ga", 0.6667, 0.3333, 0.0998], ["Ga", 0.8333, 0.6667, 0.0998], ["Ga", 0.8333, 0.1667, 0.0998], ["N", 0.1667, 0.6667, 0.1121], ["N", 0.3333, 1.0, 0.1121], ["N", 0.1667, 0.1667, 0.1121], ["N", 0.3333, 0.5, 0.1121], ["N", 0.5, 0.8333, 0.1121], ["N", 0.5, 0.3333, 0.1121], ["N", 0.6667, 0.6667, 0.1121], ["N", 0.8333, 1.0, 0.1121], ["N", 0.6667, 0.1667, 0.1121], ["N", 0.8333, 0.5, 0.1121], ["N", 0.0, 0.8333, 0.1121], ["N", 1.0, 0.3333, 0.1121], ["Ga", 0.1667, 0.6667, 0.1497], ["Ga", 0.3333, 1.0, 0.1497], ["Ga", 0.1667, 0.1667, 0.1497], ["Ga", 0.3333, 0.5, 0.1497], ["Ga", 0.5, 0.8333, 0.1497], ["Ga", 0.5, 0.3333, 0.1497], ["Ga", 0.6667, 0.6667, 0.1497], ["Ga", 0.8333, 1.0, 0.1497], ["Ga", 0.6667, 0.1667, 0.1497], ["Ga", 0.8333, 0.5, 0.1497], ["Ga", 0.0, 0.8333, 0.1497], ["Ga", 1.0, 0.3333, 0.1497], ["N", 0.0, 0.5, 0.162], ["N", 0.1667, 0.8333, 0.162], ["N", 0.0, 0.0, 0.162], ["N", 0.1667, 0.3333, 0.162], ["N", 0.3333, 0.6667, 0.162], ["N", 0.3333, 0.1667, 0.162], ["N", 0.5, 0.5, 0.162], ["N", 0.6667, 0.8333, 0.162], ["N", 0.5, 0.0, 0.162], ["N", 0.6667, 0.3333, 0.162], ["N", 0.8333, 0.6667, 0.162], ["N", 0.8333, 0.1667, 0.162], ["Ga", 0.0, 0.5, 0.1996], ["Ga", 0.1667, 0.8333, 0.1996], ["Ga", 0.0, 0.0, 0.1996], ["Ga", 0.1667, 0.3333, 0.1996], ["Ga", 0.3333, 0.6667, 0.1996], ["Ga", 0.3333, 0.1667, 0.1996], ["Ga", 0.5, 0.5, 0.1996], ["Ga", 0.6667, 0.8333, 0.1996], ["Ga", 0.5, 0.0, 0.1996], ["Ga", 0.6667, 0.3333, 0.1996], ["Ga", 0.8333, 0.6667, 0.1996], ["Ga", 0.8333, 0.1667, 0.1996], ["N", 0.1667, 0.6667, 0.2119], ["N", 0.3333, 1.0, 0.2119], ["N", 0.1667, 0.1667, 0.2119], ["N", 0.3333, 0.5, 0.2119], ["N", 0.5, 0.8333, 0.2119], ["N", 0.5, 0.3333, 0.2119], ["N", 0.6667, 0.6667, 0.2119], ["N", 0.8333, 1.0, 0.2119], ["N", 0.6667, 0.1667, 0.2119], ["N", 0.8333, 0.5, 0.2119], ["N", 0.0, 0.8333, 0.2119], ["N", 1.0, 0.3333, 0.2119], ["H", 0.3333, 1.0, 0.2315], ["H", 0.1667, 0.1667, 0.2315], ["H", 0.3333, 0.5, 0.2315], ["H", 0.5, 0.8333, 0.2315], ["H", 0.6667, 0.6667, 0.2315], ["H", 0.6667, 0.1667, 0.2315], ["H", 0.8333, 0.5, 0.2315], ["H", 0.0, 0.8333, 0.2315], ["H", 1.0, 0.3333, 0.2315], ["O", 0.6379, 0.8628, 0.5745], ["O", 0.7948, 0.6173, 0.6786], ["O", 0.8491, 0.1826, 0.5769], ["O", 0.5363, 0.5572, 0.574], ["O", 0.2644, 0.1274, 0.859], ["O", 0.2931, 0.3927, 0.9161], ["Sr", 0.0865, 0.6491, 0.6173], ["Sr", 0.1647, 0.2706, 0.8734], ["O", 0.545, 0.6549, 0.6713], ["Sr", 0.3883, 0.0944, 0.7687], ["O", 0.8281, 0.9319, 0.6793], ["O", 0.9683, 0.1046, 0.9182], ["Sr", 0.8821, 0.1873, 0.8233], ["O", 0.2979, 0.2197, 0.7418], ["O", 0.7084, 0.9131, 0.9653], ["O", 0.8054, 0.2703, 0.7879], ["O", 0.8469, 0.9607, 0.8508], ["Sr", 0.1623, 0.8211, 0.9406], ["O", 0.105, 0.2333, 0.8137], ["Sr", 0.1196, 0.77, 0.7951], ["Sr", 0.8455, 0.5346, 0.7203], ["O", 0.6097, 0.4857, 0.7213], ["O", 0.324, 0.4623, 0.618], ["Sr", 0.8362, 0.5176, 0.9357], ["Sr", 0.4905, 0.1505, 0.9368], ["Sr", 0.4752, 0.4813, 0.7569], ["O", 0.3779, 0.632, 0.9649], ["Sr", 0.9328, 0.216, 0.6599], ["O", 0.3309, 0.7011, 0.5751], ["O", 0.7328, 0.4916, 0.8454], ["Sr", 0.7362, 0.4407, 0.7984], ["O", 0.6957, 0.3101, 0.9632], ["O", 0.9382, 0.9395, 0.5729], ["Y", 0.642, 0.8776, 0.6558], ["O", 0.1185, 0.9881, 0.7858], ["Y", 0.146, 0.1941, 0.7725], ["O", 0.2023, 0.278, 0.5722], ["O", 0.3531, 0.1275, 0.5731], ["O", 0.7282, 0.0749, 0.6317], ["Sr", 0.4527, 0.3439, 0.5965], ["Sr", 0.9721, 0.5306, 0.8533], ["Sr", 0.2633, 0.2353, 0.6512], ["O", 0.0414, 0.1414, 0.6184], ["Y", 0.1729, 0.1719, 0.9378], ["O", 0.4147, 0.9535, 0.9656], ["Sr", 0.509, 0.8456, 0.9356], ["O", 0.0909, 0.5522, 0.8148], ["Sr", 0.8822, 0.836, 0.7602], ["O", 0.6371, 0.7557, 0.7422], ["O", 0.0493, 0.9796, 0.9648], ["O", 0.6528, 0.0831, 0.9187], ["O", 0.5357, 0.103, 0.734], ["O", 0.9323, 0.3767, 0.7278], ["Sr", 0.7737, 0.1601, 0.7461], ["Sr", 0.4691, 0.3356, 0.8406], ["O", 0.1374, 0.8364, 0.5759], ["Sr", 0.2582, 0.4794, 0.8132], ["Sr", 0.7905, 0.3333, 0.6082], ["O", 0.2815, 0.8412, 0.7595], ["Sr", 0.7902, 0.6801, 0.5867], ["O", 0.1757, 0.7482, 0.6638], ["Y", 0.1124, 0.3596, 0.601], ["O", 0.2812, 0.7232, 0.9114], ["O", 0.0395, 0.7859, 0.8471], ["O", 0.957, 0.7286, 0.9106], ["O", 0.6715, 0.3827, 0.5754], ["Sr", 0.4088, 0.6198, 0.8865], ["Y", 0.8117, 0.0056, 0.6004], ["Sr", 0.8158, 0.7236, 0.8652], ["O", 0.2431, 0.0432, 0.6862], ["Sr", 0.0544, 0.0613, 0.7089], ["O", 0.2318, 0.9981, 0.624], ["O", 0.2683, 0.647, 0.7101], ["O", 0.0172, 0.4832, 0.578], ["Sr", 0.8333, 0.1565, 0.9489], ["O", 0.0088, 0.4084, 0.6312], ["O", 0.3682, 0.2557, 0.9651], ["Sr", 0.1603, 0.4091, 0.7202], ["O", 0.9574, 0.305, 0.8655], ["O", 0.4866, 0.3443, 0.7939], ["Y", 0.3248, 0.6735, 0.6704], ["O", 0.764, 0.6355, 0.964], ["O", 0.6082, 0.7018, 0.9134], ["Sr", 0.2014, 0.9142, 0.8808], ["O", 0.2535, 0.0434, 0.9211], ["Sr", 0.46, 0.2392, 0.7091], ["Sr", 0.1762, 0.5037, 0.9371], ["Y", 0.6589, 0.5599, 0.6475], ["O", 0.0246, 0.5578, 0.9633], ["O", 0.4181, 0.7971, 0.6295], ["Y", 0.6989, 0.7095, 0.7043], ["O", 0.4877, 0.881, 0.6827], ["Sr", 0.376, 0.9281, 0.5932], ["O", 0.8475, 0.6015, 0.6229], ["O", 0.9051, 0.6209, 0.7703], ["Y", 0.47, 0.6747, 0.6018], ["O", 0.9502, 0.8028, 0.718], ["O", 0.519, 0.336, 0.642], ["Sr", 0.3791, 0.9885, 0.6573], ["O", 0.3618, 0.4694, 0.853], ["O", 0.9603, 0.0945, 0.75], ["O", 0.2286, 0.4282, 0.767], ["O", 0.0985, 0.2934, 0.9651], ["Sr", 0.8063, 0.0845, 0.8847], ["Sr", 0.4691, 0.8395, 0.732], ["Sr", 0.0222, 0.4692, 0.7708], ["O", 0.1366, 0.2735, 0.6832], ["Sr", 0.8453, 0.8454, 0.9337], ["O", 0.6902, 0.7654, 0.6214], ["Sr", 0.1873, 0.8251, 0.7158], ["Sr", 0.0697, 0.0093, 0.8299], ["Y", 0.1436, 0.045, 0.592], ["Sr", 0.9995, 0.8224, 0.6629], ["Sr", 0.4983, 0.5174, 0.9446]]}, "definitions": "The barrier for holes is the channel's valence edge less the insulator's, and that for electrons is the insulator's conduction edge less the channel's. By our own rule, the glass's valence edge passes over one filled level for every 20 anions, which in oxides usually puts it 0.2 to 0.7 eV under the highest, and with nitrogen can put it further. Its conduction edge passes over up to as many empty levels that are spread over fewer than ten atoms.", "run_times": ["r²SCAN and HSE06 on the channel's crystal (4 atoms): 11 s on 16 vCPUs (Intel Xeon).", "melt, quench and vibrations of the glass with PET-MAD, 6 runs (105 atoms): 1,446 to 1,739 s each on 4 vCPUs (AMD EPYC).", "r²SCAN relaxation of the glass in the DFT code, 6 runs (105 atoms): 186 to 586 s each on 16 vCPUs (Intel Xeon).", "levels of the glass in the DFT code, once with HSE06 and twice with dielectric-dependent PBE0, 6 runs (105 atoms): 464 to 1,148 s each on 16 vCPUs (Intel Xeon).", "melt and quench of the insulator on the channel with PET-MAD, 10 runs (282 atoms): 878 to 1,743 s each on 16 vCPUs (AMD EPYC, Intel Xeon).", "r²SCAN relaxation of the stack in the DFT code, 10 runs (372 atoms): 611 to 2,356 s each on 16 vCPUs (Intel Xeon)."]}